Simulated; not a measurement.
{"formula": "LaAsO4", "space_group": "I4_1/amd", "property": "orbital make-up of the electronic states", "method": {"name": "r²SCAN, with Löwdin's projections of the states", "program": "our DFT code", "known_error": "In our tests on 61 crystals, our DFT code and VASP agreed within 0.05 eV on a centre and 1 point on a share nine times in ten, but another choice of orbitals often changes a share by 10 to 60% of itself, and typically moves a centre by 0.1 eV, or by 0.3 for an early metal's d and 0.7 for a metal's p."}, "notes": ["Our DFT code projects the states on free atoms' orbitals, made orthogonal by Löwdin's method, and our own script averages over energy, so counts and shares are approximate.", "A shell's centre is the mean energy of the middle 80% of its filled states, over all its element's atoms, and its marks are the means around their 10% and 90% points. Its count includes its share of the bonds, so a formally empty shell has one too.", "What a shell has below the lowest energy that is counted, as in the 2s bands of N, O and F, is left out, so its count can be short.", "Energies are from the valence-band top, and states are counted down to −12 eV, or −17 for As 4s. A shell may have gaps between its marks, so its centre is a mean and needn't be a level. Weight in a distant band can pull a mark far out, and the centre too.", "The shares of the highest filled and the lowest empty state are means over any states that are degenerate with them. Those within 0.3 eV can differ, since a flatter band nearby can outweigh that state.", "The d shell of La is wide enough to take in part of the neighbours' states, so its weight in the filled states can be too high.", "The f shell of La is empty in the free atom, so its count is mixed in from other states, and its weight in the filled states depends much on the projection.", "r²SCAN puts the empty f levels of La too low, so their share of the lowest empty states can be too high.", "The remaining notes are on the crystal's structure and ground state.", "The gap in r²SCAN is typically 20 to 30% too narrow, by our tests."], "caution": "Some of these results are doubtful; see the notes after them.", "values": {"filled_shells": {"La 5d": {"electrons_per_atom": 1.1, "centre_eV": -2.48, "lower_mark_eV": -5.2, "upper_mark_eV": -0.9}, "La 4f": {"electrons_per_atom": 0.2, "centre_eV": -1.49, "lower_mark_eV": -4.4, "upper_mark_eV": -0.4}, "As 4s": {"electrons_per_atom": 0.5, "centre_eV": -7.55, "lower_mark_eV": -9.7, "upper_mark_eV": -7.2}, "As 4p": {"electrons_per_atom": 1.2, "centre_eV": -4.11, "lower_mark_eV": -4.6, "upper_mark_eV": -3.1}, "O 2p": {"electrons_per_atom": 4.9, "centre_eV": -1.75, "lower_mark_eV": -4.7, "upper_mark_eV": -0.4}}, "shares_within_0.3_eV_of_the_valence_band_top_percent": {"O 2p": 96, "La 4f": 1, "the rest": 2}, "shares_within_0.3_eV_of_the_conduction_band_bottom_percent": {"As 4s": 20, "La 4f": 15, "O 2p": 14, "La 5d": 11, "the rest": 40}, "shares_of_the_highest_filled_state_percent": {"O 2p": 96, "La 4f": 1, "the rest": 3}, "shares_of_the_lowest_empty_state_percent": {"As 4s": 20, "O 2p": 13, "La 5d": 10, "La 4f": 9, "the rest": 47}}, "structure": {"origin_choice": 2, "cell": {"a": 7.401, "c": 6.568}, "sites": [["La", "4a", 0, 0.75, 0.125], ["As", "4b", 0, 0.25, 0.375], ["O", "16h", 0, 0.0731, 0.2118]], "relaxed_in": "r²SCAN", "starting_structure": "a calculated one from the Alexandria database"}, "ground_state": {"method": "r²SCAN", "program": "our DFT code", "energy_above_hull_meV_per_atom": 15, "magnetic_order": "none"}, "notes_on_the_results": {"notes": ["The rest of the states lies in shells that aren't named, such as most elements' outer s, or in no orbital, as between the atoms. At the conduction-band bottom it is so large that the named shells are a poor description. Most metals' empty p shells aren't projected on, so their neighbours' counts and shares take in part of that weight.", "The remaining notes are on the crystal's structure and ground state.", "The crystal lies 15 meV per atom above another structure of this formula, one from the Materials Project in space group P2_1/c."]}, "run_times": {"this_property": ["Our DFT code, r²SCAN single point with density of states (12 atoms, 5×5×5 k-mesh, 11×11×11 k-mesh for the density of states): 9 s on 16 vCPUs (AMD EPYC)."]}}